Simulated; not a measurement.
{"formula": "CaBi2", "space_group": "Cmcm", "property": "sound speeds, the Debye temperature, and rough estimates of the thermal conductivity", "method": {"name": "Christoffel's equation for sound, starting from the crystal as relaxed in BEEF-vdW", "program": "VASP 6.6.1", "run_in": "BEEF-vdW", "by_quantity": ["Debye temperature, longitudinal speed of sound, transverse speed of sound: BEEF-vdW, from the elastic constants"], "in_general": "The elastic constants, from strained cells in the ground state's own method, give the speeds and the Debye temperature. Cahill's model gives the conductivity of a glass, and Slack's formula a rough one for the crystal, with no scattering calculated and the anharmonicity guessed from Poisson's ratio. In our test on 51 measured crystals, with r²SCAN's elastic constants, Slack's was typically off by a factor of 2.6, either way. The ground state's own program gives the stresses. Our own scripts fit the elastic constants to them, and apply the published formulas."}, "caution": "Some of these results are doubtful; see the notes after them.", "structure": {"cell": {"a": 4.845, "b": 17.473, "c": 4.627}, "sites": [["Ca", "4c", 0, 0.099, 0.25], ["Bi", "4c", 0, 0.4352, 0.25], ["Bi", "4c", 0, 0.7416, 0.25]], "relaxed_in": "BEEF-vdW", "starting_structure": "a measured one from the Crystallography Open Database"}, "values": {"longitudinal_sound_speed_of_a_polycrystal_in_km/s": 2.65, "shear_sound_speed_of_a_polycrystal_in_km/s": 1.42, "Debye_mean_of_the_sound_speeds_in_km/s": 1.57, "highest_sound_speed_in_any_direction_in_km/s": 3.05, "lowest_sound_speed_in_any_direction_in_km/s": 1.15, "acoustic_impedance_of_a_polycrystal_in_MRayl": 20.6, "Debye_temperature_from_the_elastic_constants_in_K": 146, "least_lattice_thermal_conductivity_at_300_K_by_Cahill's_model_in_W/(m_K)": 0.29, "lattice_thermal_conductivity_at_300_K_by_Slack's_formula_in_W/(m_K)": null}, "notes_on_the_results": {"notes": ["Sound, from the elastic constants by VASP's BEEF-vdW: in a polycrystal 2.65 km/s lengthwise and 1.42 in shear, from a bulk modulus of 33.6 GPa, a shear modulus of 15.6 GPa and a density of 7.77 g/cm³. Its acoustic impedance is 20.6 MRayl.", "The three waves' speeds in km/s are 2.80, 1.81 and 1.23 along a; 2.48, 1.43 and 1.23 along b; 2.62, 1.81 and 1.43 along c. Over all directions they range from 1.15 to 3.05.", "Debye temperature: 146 K, from a mean speed of 1.57 km/s, which is over the single crystal's directions and weights the slowest waves most.", "Cahill's model gives 0.29 W/(m K) at 300 K for the conductivity that its lattice would have as a glass, which is roughly the least that it could have.", "In BEEF-vdW it is a metal, whose electrons carry and scatter heat, so Slack's estimate is left out.", "A strain moves atoms by up to 0.08 Å, so a constant may depend on the strain's size."]}, "run_times": {"this_calculation": ["The learned potential PET-OMat, finite-difference Hessian to precondition DFT's relaxation, 7 runs (6 atoms): 7 to 10 s each on 4 vCPUs (Intel Xeon), summing to 60 s.", "VASP, BEEF-vdW relaxation in a fixed cell for the elastic constants, 7 runs (6 atoms, 2,940 k-points): from 12 min (2 steps) to 1.7 h (5 steps) on 16 vCPUs, summing to 7.5 h.", "VASP, BEEF-vdW single point for the elastic constants (6 atoms, 2,940 k-points): 18 min on 16 vCPUs (Intel Xeon).", "Together these used 125 vCPU-hours."]}}